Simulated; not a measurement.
{"material": "amorphous SiO₂/largely crystalline HfO₂ with an oxide layer of 75% Sc and 25% Ba", "family": "dipole layers between amorphous silica and largely crystalline hafnia", "design": {"dopant": "Ba", "codopant": "Sc", "share": 75}, "added_cations_1e14_per_cm2": {"Ba": 1.81, "Sc": 5.44}, "method": "Learned potentials made this structure. NEP89 quenched the two films, and PET-MAD relaxed them, and then, with every mass set to 25 u, melted the middle of the stack at 5000 K, held it at 3200 K for 4.5 ps, cooled it to 1400 K in 9 ps and then to 100 K, and relaxed it. r²SCAN at 500 eV (PAW, Γ point, dipole correction) then relaxed it for up to 12 steps, towards 0.12 eV/Å. Atoms tagged 0 stayed where the potentials put them, and those tagged 2 moved as one body. The undoped stacks' and crystalline oxides' values were calculated beforehand in the DFT code, with the same PAW files. A threshold shift is the vacuum step of a blank, which is the same stack with a layer of HfO₂, less this stack's.", "check_against_measurements": "This method missed its check: for six elements, differences between mean shifts were 0.32 V off, where 0.25 was allowed and predicting no change gives 0.44. That supports a large change's direction, and not its size. The other quantities are unchecked. No measured shift was compared for Ba. Measured with Sc alone, in other stacks: −0.05 V for a whole film of its oxide, with fixed charge taken out (Adachi et al., ECS Transactions 11(4), 157, 2007).", "limits": "There is no silicon channel, gate metal or fixed charge, and the layer was put at the interface by hand. The potentials have no explicit long-range electrostatics. PET-MAD's energies favour large dipoles more than r²SCAN's do, so it probably exaggerates differences between layers. The slab's free faces can set its gap. The melt's height is fixed by an assumed volume for each oxide, which the added thickness mostly repeats.", "note": "This is one small glass. Its step scatters from glass to glass by 0.6 to 1.2 V, depending on the layer, so only the mean of many is a prediction. A state's shares are as the DFT code divides it among the atoms, and another division would give other shares.", "zero_of_the_shifts": "The blank only adds HfO₂ to HfO₂, which should shift nothing, yet its vacuum step lies 0.26 ± 0.05 V from that of the stack with no layer, for an unknown cause. So the zero of these shifts is unsure by about that much, and those from the blank were mostly more negative than the measured ones.", "threshold_shift_of_all_cells_V": {"mean": -0.555, "standard_error": 0.081, "cells": 128, "mean_from_the_stack_with_no_layer": -0.291}, "r2SCAN": {"vacuum_step_hafnia_less_silica_eV": -1.283, "slab_gap_eV": 3.747, "highest_filled_state_shares": {"O": 0.95, "Si": 0.03, "Hf": 0.0, "Ba": 0.0, "Sc": 0.01}, "lowest_empty_state_shares": {"O": 0.4, "Si": 0.0, "Hf": 0.55, "Ba": 0.0, "Sc": 0.04}, "threshold_shift_V": -0.419, "largest_force_left_eV_per_angstrom": 0.118, "dopants": {"Ba": {"effective_coordination_number": 4.3, "oxygen_bond_angstrom": 2.703, "share_of_its_oxygens_on_Si": 0.62, "share_of_its_oxygens_on_Hf": 0.38}, "Sc": {"effective_coordination_number": 4.64, "oxygen_bond_angstrom": 2.042, "share_of_its_oxygens_on_Si": 0.41, "share_of_its_oxygens_on_Hf": 0.74}}, "Si_O_Si_bridges": 41, "oxygens_on_one_Si": 14, "O_O_bonds": 0}, "structure_from_the_learned_potentials": {"cell_angstrom": [10.5, 10.5, 29.0], "elements": "O O O O O Si Si Si Si O Si Si O O O O O O O O Si Si O O Si Si O O O O Si O O Si Si O O Si O O Si Si Si Si O Si O O O O O O Si Si O O O Si O O O O O Si O O O O O Si O O Hf O Hf Hf Hf Hf O O O O O O O O O O O Hf O O O O O O O O O O O O O O Hf Hf Hf O O O O O Hf Hf Hf O O O O O Hf Hf Hf Hf Hf Hf O Hf O Hf Hf O O O O O Hf Hf O O Hf O O O O O Ba Sc Sc Ba O O O O Sc O O O Sc O Sc Sc O", "tags": "0110100111100100111001010110001111000011111110111000011100000000001110012211112111212112212221211212122112122121212112121221222211221111212221121111111111111111111", "positions_angstrom": [[1.5, 6.109, 8.624], [8.309, 4.616, 15.488], [10.268, 8.562, 12.569], [9.453, 1.032, 5.298], [6.182, 5.073, 13.212], [4.208, 8.184, 6.303], [9.647, 2.476, 6.092], [6.935, 4.78, 16.373], [0.925, 8.155, 11.518], [4.306, 10.156, 10.978], [7.952, 4.454, 9.584], [3.072, 6.487, 8.491], [7.533, 4.379, 7.994], [9.951, 5.009, 17.485], [8.498, 3.562, 5.679], [2.8, 2.696, 7.617], [2.321, 1.261, 9.972], [9.25, 7.031, 15.96], [4.078, 5.054, 11.56], [9.347, 2.106, 7.656], [7.524, 4.675, 6.407], [9.641, 5.479, 15.915], [7.769, 8.031, 7.736], [1.652, 8.477, 14.466], [6.704, 9.218, 7.766], [10.469, 6.599, 8.97], [6.353, 3.292, 16.504], [3.265, 4.152, 5.532], [8.193, 6.123, 6.023], [9.105, 8.671, 5.496], [2.812, 0.277, 11.196], [3.874, 2.268, 14.651], [9.081, 0.543, 9.812], [4.392, 1.776, 13.215], [9.963, 10.041, 5.809], [0.976, 9.902, 5.29], [5.645, 8.907, 6.581], [2.952, 1.328, 8.481], [5.47, 0.568, 13.467], [4.274, 7.956, 15.185], [5.565, 4.434, 11.883], [3.597, 6.635, 11.499], [8.131, 1.514, 10.77], [1.958, 5.099, 15.626], [9.271, 5.534, 9.505], [2.338, 2.895, 6.06], [6.585, 1.009, 10.421], [3.702, 6.916, 9.902], [6.641, 4.755, 10.572], [3.351, 7.867, 7.656], [0.69, 3.065, 5.928], [9.98, 10.101, 7.431], [4.397, 5.188, 6.17], [5.384, 0.092, 9.862], [6.025, 9.212, 9.26], [1.906, 3.626, 16.45], [5.934, 4.643, 5.967], [2.359, 10.478, 5.905], [3.961, 5.355, 7.739], [3.424, 9.337, 5.483], [2.252, 0.192, 7.537], [2.692, 1.472, 5.31], [4.458, 0.77, 8.745], [8.807, 7.499, 6.629], [10.143, 7.243, 7.492], [4.354, 6.725, 5.556], [1.743, 9.59, 11.376], [8.42, 3.02, 10.198], [2.977, 1.177, 12.532], [9.003, 0.622, 8.213], [7.481, 0.161, 7.783], [0.096, 7.728, 10.14], [4.04, 5.06, 23.282], [5.19, 3.309, 23.706], [5.431, 10.182, 17.891], [5.651, 6.75, 18.334], [8.158, 8.751, 15.986], [2.634, 8.562, 16.104], [10.44, 3.319, 23.71], [4.559, 1.609, 17.944], [5.197, 2.844, 12.227], [1.678, 3.116, 20.08], [2.748, 3.317, 23.657], [9.498, 9.082, 17.723], [5.511, 5.06, 21.893], [1.666, 5.057, 18.584], [9.448, 6.897, 19.458], [5.51, 8.562, 21.89], [10.437, 10.318, 23.705], [8.377, 8.67, 19.413], [7.995, 10.316, 23.656], [8.037, 8.566, 21.699], [5.512, 1.564, 21.888], [6.659, 10.317, 16.241], [2.746, 10.314, 23.653], [7.022, 0.159, 19.325], [1.352, 0.027, 16.117], [2.79, 1.569, 21.698], [1.671, 6.991, 20.086], [2.788, 8.568, 21.693], [9.575, 3.499, 19.678], [5.188, 10.313, 23.703], [5.185, 6.811, 23.705], [7.247, 5.172, 17.984], [0.491, 10.428, 18.184], [1.376, 10.319, 22.18], [3.176, 1.517, 19.662], [8.039, 5.065, 21.701], [10.436, 6.815, 23.706], [6.007, 6.058, 16.074], [7.994, 6.819, 23.656], [7.004, 8.344, 17.891], [6.629, 3.313, 22.181], [8.524, 1.597, 19.625], [1.379, 3.319, 22.182], [1.689, 10.337, 19.99], [6.917, 6.785, 20.014], [8.04, 1.568, 21.7], [9.533, 10.338, 19.898], [7.998, 3.316, 23.658], [3.241, 5.032, 19.71], [4.038, 8.562, 23.279], [9.289, 8.566, 23.284], [8.436, 5.146, 19.603], [6.625, 6.812, 22.181], [9.292, 5.065, 23.285], [2.744, 6.818, 23.649], [4.044, 1.562, 23.281], [4.597, 5.01, 18.165], [0.676, 3.331, 18.276], [6.627, 10.314, 22.18], [0.26, 8.568, 21.894], [1.998, 6.965, 11.816], [7.043, 3.205, 19.912], [4.262, 10.237, 19.702], [4.248, 6.831, 19.887], [9.292, 1.568, 23.285], [3.052, 8.538, 19.626], [0.262, 1.571, 21.894], [2.789, 5.062, 21.696], [1.374, 6.816, 22.178], [1.926, 6.525, 16.534], [3.985, 10.266, 16.248], [0.26, 5.067, 21.892], [9.767, 1.634, 17.969], [6.971, 8.387, 14.394], [7.761, 8.737, 12.021], [5.371, 9.554, 14.759], [0.46, 9.857, 14.137], [7.678, 1.882, 14.609], [8.454, 1.178, 12.276], [4.586, 7.408, 12.488], [1.885, 1.595, 18.084], [4.227, 3.242, 19.972], [2.968, 1.591, 16.244], [3.192, 5.242, 14.632], [0.402, 5.093, 14.987], [4.392, 8.36, 17.935], [5.605, 3.299, 18.441], [9.2, 10.054, 14.954], [0.694, 6.757, 18.272], [4.856, 6.263, 14.254], [1.7, 8.645, 18.041]]}, "structure_after_r2SCAN": {"cell_angstrom": [10.5, 10.5, 29.0], "elements": "O O O O O Si Si Si Si O Si Si O O O O O O O O Si Si O O Si Si O O O O Si O O Si Si O O Si O O Si Si Si Si O Si O O O O O O Si Si O O O Si O O O O O Si O O O O O Si O O Hf O Hf Hf Hf Hf O O O O O O O O O O O Hf O O O O O O O O O O O O O O Hf Hf Hf O O O O O Hf Hf Hf O O O O O Hf Hf Hf Hf Hf Hf O Hf O Hf Hf O O O O O Hf Hf O O Hf O O O O O Ba Sc Sc Ba O O O O Sc O O O Sc O Sc Sc O", "tags": "0110100111100100111001010110001111000011111110111000011100000000001110012211112111212112212221211212122112122121212112121221222211221111212221121111111111111111111", "positions_angstrom": [[1.5, 6.109, 8.624], [8.608, 5.074, 15.357], [10.295, 8.597, 12.579], [9.453, 1.032, 5.298], [6.316, 5.209, 13.189], [4.208, 8.184, 6.303], [9.647, 2.476, 6.092], [7.234, 5.223, 16.238], [0.973, 8.244, 11.537], [4.264, 10.152, 10.961], [7.974, 4.514, 9.57], [3.072, 6.487, 8.491], [7.533, 4.379, 7.994], [10.254, 5.431, 17.384], [8.498, 3.562, 5.679], [2.8, 2.696, 7.617], [2.314, 1.308, 9.966], [9.569, 7.478, 15.9], [4.156, 5.189, 11.586], [9.347, 2.106, 7.656], [7.524, 4.675, 6.407], [9.932, 5.925, 15.823], [7.769, 8.031, 7.736], [1.878, 8.854, 14.326], [6.704, 9.218, 7.766], [10.495, 6.635, 8.976], [6.634, 3.744, 16.353], [3.265, 4.152, 5.532], [8.193, 6.123, 6.023], [9.105, 8.671, 5.496], [2.836, 0.386, 11.217], [4.068, 2.617, 14.492], [9.079, 0.559, 9.809], [4.527, 1.995, 13.098], [9.963, 10.041, 5.809], [0.976, 9.902, 5.29], [5.645, 8.907, 6.581], [2.952, 1.328, 8.481], [5.599, 0.802, 13.35], [4.495, 8.36, 15.0], [5.664, 4.608, 11.854], [3.718, 6.77, 11.476], [8.116, 1.539, 10.75], [2.217, 5.526, 15.516], [9.305, 5.569, 9.498], [2.338, 2.895, 6.06], [6.583, 0.976, 10.425], [3.734, 6.952, 9.867], [6.715, 4.938, 10.548], [3.351, 7.867, 7.656], [0.69, 3.065, 5.928], [9.98, 10.101, 7.431], [4.397, 5.188, 6.17], [5.371, 0.074, 9.862], [6.014, 9.2, 9.253], [2.165, 4.069, 16.345], [5.934, 4.643, 5.967], [2.359, 10.478, 5.905], [3.961, 5.355, 7.739], [3.424, 9.337, 5.483], [2.252, 0.192, 7.537], [2.692, 1.472, 5.31], [4.458, 0.77, 8.745], [8.807, 7.499, 6.629], [10.143, 7.243, 7.492], [4.354, 6.725, 5.556], [1.674, 9.792, 11.528], [8.365, 3.051, 10.177], [3.089, 1.361, 12.481], [9.003, 0.622, 8.213], [7.481, 0.161, 7.783], [0.176, 7.777, 10.144], [4.482, 5.51, 23.161], [5.632, 3.759, 23.586], [5.804, 10.604, 17.832], [6.01, 7.186, 18.236], [8.503, 9.219, 15.901], [2.884, 9.0, 15.953], [10.882, 3.768, 23.59], [4.969, 2.025, 17.871], [5.337, 3.0, 12.067], [2.095, 3.565, 19.953], [3.19, 3.766, 23.537], [9.844, 9.552, 17.616], [5.953, 5.51, 21.772], [1.991, 5.508, 18.484], [9.823, 7.346, 19.33], [5.952, 9.012, 21.769], [10.879, 10.767, 23.585], [8.749, 9.132, 19.306], [8.437, 10.766, 23.535], [8.479, 9.016, 21.578], [5.954, 2.013, 21.767], [7.005, 10.768, 16.162], [3.188, 10.763, 23.532], [7.424, 0.547, 19.286], [1.702, 0.435, 16.004], [3.232, 2.018, 21.577], [2.072, 7.433, 19.969], [3.23, 9.017, 21.573], [9.964, 3.94, 19.589], [5.63, 10.762, 23.582], [5.627, 7.26, 23.584], [7.575, 5.591, 17.848], [0.865, 10.867, 18.085], [1.818, 10.768, 22.059], [3.582, 1.962, 19.538], [8.481, 5.514, 21.58], [10.878, 7.264, 23.586], [6.305, 6.501, 15.956], [8.436, 7.269, 23.535], [7.36, 8.786, 17.802], [7.071, 3.762, 22.06], [8.926, 2.048, 19.521], [1.821, 3.769, 22.061], [2.096, 10.778, 19.875], [7.312, 7.199, 19.898], [8.482, 2.018, 21.579], [9.947, 10.794, 19.791], [8.44, 3.766, 23.537], [3.597, 5.472, 19.577], [4.48, 9.011, 23.158], [9.731, 9.015, 23.163], [8.814, 5.586, 19.449], [7.067, 7.262, 22.061], [9.734, 5.514, 23.164], [3.186, 7.267, 23.528], [4.486, 2.012, 23.161], [4.932, 5.457, 18.036], [1.04, 3.767, 18.162], [7.069, 10.763, 22.06], [0.702, 9.017, 21.773], [2.142, 7.161, 11.835], [7.438, 3.649, 19.781], [4.652, 10.66, 19.612], [4.635, 7.265, 19.785], [9.734, 2.017, 23.164], [3.437, 8.97, 19.501], [0.704, 2.021, 21.774], [3.231, 5.512, 21.575], [1.816, 7.266, 22.057], [2.215, 6.958, 16.406], [4.31, 10.666, 16.19], [0.702, 5.516, 21.771], [10.142, 2.079, 17.857], [7.276, 8.774, 14.359], [7.793, 8.763, 11.924], [5.668, 9.924, 14.745], [0.633, 10.12, 13.813], [7.868, 2.264, 14.467], [8.502, 1.223, 12.24], [4.815, 7.557, 12.333], [2.258, 2.025, 17.976], [4.619, 3.696, 19.854], [3.214, 1.915, 16.108], [3.437, 5.623, 14.505], [0.677, 5.547, 14.87], [4.762, 8.783, 17.819], [5.967, 3.748, 18.326], [9.541, 10.504, 14.864], [1.038, 7.21, 18.168], [5.1, 6.599, 14.183], [2.049, 9.077, 17.932]]}, "run_times": ["melt and quench of 2 cells with the learned potential PET-MAD, 64 runs (163 atoms): 2,089 to 5,390 s each on 4 vCPUs (AMD EPYC, Intel Xeon).", "r²SCAN relaxation, 128 runs (163 atoms): 116 to 1,160 s each on 16 vCPUs (AMD EPYC, Intel Xeon).", "HSE06 single point, 4 runs (163 atoms): 442 to 1,558 s each on 16 vCPUs (AMD EPYC, Intel Xeon)."]}